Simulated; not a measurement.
{"formula": "Ba2CuMgMo2F14", "space_group": "C2/c", "property": "refractive index and optical absorption", "method": {"name": "r²SCAN+U by independent particles, moved to HSE06's gap, without excitons, local fields, phonons or spin–orbit coupling", "program": "dft", "known_error": "We have no test on magnets, and in our tests on 54 other crystals with direct gaps over 1.2 eV, it missed the refractive index measured below the gap by 3% on average."}, "notes": ["In a magnet one shift for all transitions is crude, and those within an ion's own shell, which colour many such crystals, are missing.", "The onsets share the error of HSE06's gap. In our tests on 44 magnetic insulators of 3d metals, HSE06 missed the measured gap, mostly an edge of absorption, by 0.7 eV on average, and was usually too wide.", "Coordinates of k are in the reciprocal axes of the conventional cell.", "The remaining notes are on the crystal's structure and ground state.", "The gap in r²SCAN+U may be too narrow, but a U on Mo or W can also open a gap in a crystal that is really a metal.", "r²SCAN+U can choose the wrong magnetic order, or give one to a crystal that really has none."], "caution": "The crystal's structure or ground state is in some doubt; see the notes after the results.", "values": {"refractive_index_at_long_wavelengths": 1.6, "electronic_permittivity": 2.57, "refractive_index_at_589_nm": 1.68, "refractive_index_at_589_nm_by_polarisation": {"at 37° from a": 1.6, "at 37° from c": 1.71, "along b": 1.71}, "birefringence_at_long_wavelengths": 0.031, "birefringence_at_589_nm": 0.111, "abbe_number": null, "onset_of_direct_absorption_at_1_per_μm_eV": 2.39, "onset_above_band_gap_eV": 0.01, "onset_of_direct_absorption_at_10_per_μm_eV": 2.47, "direct_absorption_at_589_nm_per_μm": 0, "efficiency_of_an_ideal_solar_cell_0.5_μm_thick_by_direct_absorption_percent": 8.2}, "structure": {"cell": {"a": 14.247, "b": 5.208, "c": 14.923, "beta": 90.32}, "sites": [["Ba", "8f", 0.1816, 0.4161, 0.1215], ["Cu", "4a", 0, 0, 0], ["Mg", "4e", 0, 0.9465, 0.25], ["Mo", "8f", 0.1187, 0.4793, 0.3732], ["F", "8f", 0.0092, 0.3696, 0.6669], ["F", "8f", 0.0407, 0.0847, 0.1184], ["F", "8f", 0.0755, 0.3062, 0.4924], ["F", "8f", 0.1066, 0.1794, 0.2807], ["F", "8f", 0.1428, 0.2088, 0.9548], ["F", "8f", 0.1763, 0.3111, 0.7719], ["F", "8f", 0.2475, 0.1152, 0.5917]], "relaxed_in": "r²SCAN+U (U = 2.7 eV on Mo)", "starting_structure": "a calculated one from the Materials Project"}, "ground_state": {"method": "r²SCAN+U", "program": "dft", "energy_above_hull_meV_per_atom": 38, "magnetic_order": "ferrimagnetic", "kind_of_order_is_decided_in_this_method": false}, "notes_on_the_results": {"notes": ["Every transition is moved up by 1.04 eV, which makes the least direct gap 2.38 eV, as in HSE06. That is also its band gap.", "The transition across r²SCAN+U's least direct gap, at the zone-boundary point k = (1, 0, 0), is forbidden or nearly so: its Kane energy 2|p|²/m is under 0.01 eV. No transition at that point up to 3.0 eV higher has a mean Kane energy of 1 eV. But absorption is strong just above that gap, so the transition across the least direct gap doesn't describe the edge.", "The polarisations' onsets lie close together: their spread, from where one reaches 1 per μm to where all do, is 0.03 eV.", "Up to 9 eV, the mean ε₂, smoothed by 0.1 eV, has peaks of 1.1 at 2.6 eV, 0.32 at 6.0 eV and 0.28 at 7.4 eV.", "The mean index doesn't rise from 656 nm to 486, where it is 1.65 and 1.57, so it has no Abbe number.", "Sunlight (AM1.5G) offers 7.8 mA/cm² above the band gap of 2.38 eV, of which a film 500 nm thick on a mirror, with no reflection at its front, absorbs 4.3. With only the radiative loss of a perfect absorber with that gap, a film's efficiency would be 8.2%.", "The remaining notes are on the crystal's structure and ground state.", "The magnetic order is undecided, since the lowest states are too close to rank with confidence."]}, "run_times": {"this_property": ["HSE06 single point with band energies (40 atoms, 12 k-points, bands at 3 k-points, spin-polarised): 85 s on 32 vCPUs (Intel Xeon).", "r²SCAN+U single point with independent-particle optics (40 atoms, 80 k-points, 40-point k-mesh for the optics, 339 bands, k·p interpolation between the k-points, spin-polarised): 3.1 min on 16 vCPUs (Intel Xeon).", "r²SCAN+U single point with independent-particle optics (40 atoms, 80 k-points, 1 k-point for the optics, 91 empty bands, spin-polarised): 2.9 min on 16 vCPUs (Intel Xeon).", "Together these used 2.4 vCPU-hours."]}}